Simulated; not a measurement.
{"formula": "Sc2Ag12Al7", "space_group": "P-3", "property": "electric field gradients and quadrupole couplings", "method": {"name": "r²SCAN", "program": "dft", "known_error": "In our tests on 74 crystals, 83 quadrupole couplings of various elements lay typically 10% from the measured ones, and within 25% four times in five, though small ones can be far off."}, "notes": ["The gradients are for atoms at rest. Vzz is the tensor's principal value of largest size. A coupling is the size of eQVzz/h, for the isotope's tabulated quadrupole moment Q (Stone, IAEA, INDC(NDS)-0833, 2021). A site's number counts its element's sites in the structure's order."], "caution": "Some of these results are doubtful; see the notes after them.", "values": {"sites": {"Sc": {"Vzz_1e21_V_per_m2": -1.93, "asymmetry": 0.0, "isotope": "45Sc", "quadrupole_coupling_size_MHz": 10.3, "highest_NQR_line_MHz": 2.2}, "Ag1": {"Vzz_1e21_V_per_m2": 1.11, "asymmetry": 0.41}, "Ag2": {"Vzz_1e21_V_per_m2": -2.37, "asymmetry": 0.35}, "Al1": {"Vzz_1e21_V_per_m2": 2.33, "asymmetry": 0.0, "Vzz_axis": "along c", "isotope": "27Al", "quadrupole_coupling_size_MHz": 8.27, "highest_NQR_line_MHz": 2.48}, "Al2": {"Vzz_1e21_V_per_m2": 1.65, "asymmetry": 0.34, "Vzz_axis": "along c", "isotope": "27Al", "quadrupole_coupling_size_MHz": 5.85, "highest_NQR_line_MHz": 1.72}}}, "structure": {"cell": {"a": 11.684, "c": 3.049}, "sites": [["Sc", "2d", "1/3", "2/3", 0.2552], ["Ag", "6g", 0.0772, 0.2452, 0.2578], ["Ag", "6g", 0.0838, 0.4633, 0.7501], ["Al", "1a", 0, 0, 0], ["Al", "6g", 0.135, 0.7112, 0.7562]], "relaxed_in": "r²SCAN", "starting_structure": "a calculated one from the Alexandria database"}, "ground_state": {"method": "r²SCAN", "program": "dft", "energy_above_hull_meV_per_atom": 59, "magnetic_order": "none"}, "notes_on_the_results": {"notes": ["By Löwdin's projections, Al1's p orbital along the axis of Vzz holds 0.74 electrons, and the two across it 0.95 each on average; Al2's p orbital along the axis of Vzz holds 0.78 electrons, and the two across it 0.98 each on average. These counts move charge from anions to cations, so they compare only between sites with like neighbours, and to about 0.03 electron. In our tests such counts followed large changes of a gradient, but not always those of about 10%.", "At Sc, Ag1 and Ag2, a coarser mesh of k-points may change the gradient by up to a quarter, or by 0.04 × 10²¹ V/m² where it is small."]}, "run_times": {"this_property": ["r²SCAN single point with electric field gradients, 2 runs (21 atoms): 22 s (324 k-points) and 50 s (576 k-points) on 16 vCPUs (Intel Xeon).", "r²SCAN single point (21 atoms, 324 k-points): 46 s on 16 vCPUs (Intel Xeon).", "Together these used 31 vCPU-minutes."]}}